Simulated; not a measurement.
{"formula": "TiMnIrGe", "space_group": "F-43m", "property": "piezoelectric response", "method": {"name": "r²SCAN, from the Berry phases and stresses of strained cells, the Born charges and the vibrations at Γ, at 0 K", "program": "dft", "known_error": "In our tests of r²SCAN on three crystals like wurtzite, d₃₃ was 2 to 20% from the measured one, and a soft crystal's coefficients, or those whose electrons' and atoms' parts largely cancel, can be much further off."}, "notes": ["The coefficients are the independent ones of one domain, in Voigt's notation, with x along a and y in the plane of a and b. e is for a held strain, and d for a free crystal. Both change sign in the inverted crystal.", "The values leave out spin–orbit coupling.", "The remaining notes are on the crystal's structure and ground state.", "In an intermetallic compound, boride, carbide or silicide of a transition metal, the gap in r²SCAN can be too wide as well as too narrow."], "structure": {"cell": {"a": 5.969}, "sites": [["Ti", "4a", 0, 0, 0], ["Mn", "4c", 0.25, 0.25, 0.25], ["Ir", "4d", 0.75, 0.75, 0.75], ["Ge", "4b", 0.5, 0.5, 0.5]], "relaxed_in": "r²SCAN", "starting_structure": "a calculated one from the Open Quantum Materials Database"}, "values": {"largest_longitudinal_e_C_per_m2": 0.62, "largest_longitudinal_d_pC_per_N": 2.6, "largest_shear_d_pC_per_N": 4.5, "size_of_hydrostatic_d_pC_per_N": 0.0, "largest_longitudinal_g_mV_m_per_N": 5.7, "largest_thickness_coupling_k2_percent": 0.2, "largest_shear_thickness_coupling_k2_percent": 0.5, "largest_clamped_film_e31f_C_per_m2": 0.62, "largest_harvesting_figure_GPa": 0.84, "e_C_per_m2": {"e14": -0.54}, "d_pC_per_N": {"d14": -4.5}, "elastic_constants_GPa": {"C11": 396, "C12": 162, "C44": 119}}, "ground_state": {"method": "r²SCAN", "program": "dft", "energy_above_hull_meV_per_atom": 134, "magnetic_order": "none"}, "notes_on_the_results": {"notes": ["The longitudinal e is largest in size along [111], at −0.62 C/m². Of that, −0.41 comes from the electrons with the atoms held, and −0.21 from the atoms' shifts, to which the vibration at 265 cm⁻¹ (57% Ti and 43% Mn, by kinetic energy) gives −0.67.", "A plate's most nearly longitudinal thickness vibration has a coupling k² of up to 0.2%, with the plate's normal along [111]. Along it, the static permittivity with the cell held is 51.4, and the stiffness against stretching is 399 GPa. A shear thickness vibration's k² is up to 0.5%, with the normal along [110]. Its motion is along (x, y, z) = (0.00, 0.00, 1.00), with an e of 0.54 C/m² in size and a stiffness at zero field of 119 GPa. The static permittivity along that normal is 51.4.", "In a film that its substrate holds in the plane, the transverse coefficient e₃₁,f, which is the charge on its faces for a stretch in the plane, is up to 0.62 C/m² in size, with the film's normal along (x, y, z) = (0.44, 0.44, 0.78). With that normal, e₃₁,f is +0.62 C/m² for a stretch along (x, y, z) = (0.71, −0.71, 0.00), against +0.28 for one across that. Of the +0.62, +0.41 comes from the electrons with the atoms held, and +0.21 from the atoms' shifts, to which the vibration at 265 cm⁻¹ (57% Ti and 43% Mn, by kinetic energy) gives +0.67. The harvesting figure e₃₁,f²/ε is up to 0.84 GPa, with the normal along (x, y, z) = (0.44, 0.44, 0.78), where the film's relative permittivity is 51.5.", "In size, the largest longitudinal d is 2.6 pC/N, along [111]. The largest voltage coefficient g of a plate with electrodes on its faces, which is d over the free crystal's permittivity, both along its normal, is 5.7 mV m/N, along [111]. The largest shear coefficient of any cut is 4.5 pC/N in size, with the field along [001], and the shear in the plane normal to the field. The crystal isn't polar, so an equal pressure on all sides gives no polarisation."]}, "run_times": {"this_property": ["r²SCAN DFPT Γ-point phonons, permittivity and Born charges with their ground state (4 atoms, 432 k-points, further k-points of its own for the field's response): 19 s on 4 vCPUs (Intel Xeon).", "r²SCAN single point with Berry-phase polarisation, 3 runs (4 atoms, 11×11×11 k-mesh): 9 to 16 s each on 4 vCPUs (Intel Xeon), summing to 38 s.", "Together these used 3.8 vCPU-minutes."]}}